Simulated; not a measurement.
{"material": "amorphous Si₅₂Mg₄₈ oxide", "family": "silicate glasses and oxynitrides", "design": {"base": "Si", "second": "Mg", "second_percent": 48, "third": null, "third_percent": 0, "fourth": null, "fourth_percent": 0, "nitrogen": 0}, "nominal_atomic_percent": {"Mg": 19.05, "O": 60.32, "Si": 20.63}, "method": "One cell of this glass, which learned potentials quenched from the melt and DFT then relaxed. One cell's values scatter about the glass's. Springs kept the hot anions from pairing. So fast a quench leaves more disorder than a real glass has, and the composition may really crystallise or unmix. VASP then calculated the cells in r²SCAN+rVV10 at one k-point, without spin. A cell counts as relaxed if no force is over 0.15 eV/Å. A learned potential proposes how the ions follow a strain or a field, and directions in which it slides are pinned. That can leave one cell's modulus a fifth too high. The moduli are Voigt's averages, an upper bound. Neighbours are counted within 1.32 times the cation's usual distance to its three nearest anions, and their means are over the cations. The mean bond length averages each kind of bond's median. The formation energy is from the elements' crystals and molecules, whose runs had their own cutoff and k-meshes, with no correction. The electrons' responses are plain r²SCAN's. The spectrum is of independent electrons on a finer mesh, with the empty bands raised by HSE06's shift. Tauc's line is fitted where α is 30,000 to 200,000 per cm, and no gap is given where it ends well below the cells' lowest transitions. The index is at 633 nm, from ε∞ in a finite field, with that spectrum's dispersion.", "check_against_measurements": {"summary": "Against measurements on dense films and bulk glasses of oxides and oxynitrides, this method's mean error, and its root-mean-square error in a change, were: density 1% low and 5% (45 cases); Young's modulus 18% low and 21% (29 cases); index 1% high and 3% (34 cases); dielectric constant κ 3% low and 37% (76 cases); Tauc gap 13% low and 23% (31 cases, and 1 with no value). Over amorphous materials of all sorts, they were 1% high and 2% for 50 bond lengths, and 1% high and 13% for 53 coordination numbers. No formation energy or thermal conductivity was compared.", "properties": {"density": {"bar": "met", "least_change_taken_as_resolved": "12%"}, "Young's modulus": {"bar": "missed, with an error in a change of 21% (23% among films), against a bar of 11% and 64% for predicting no change", "least_change_taken_as_resolved": "26%"}, "refractive index": {"bar": "missed, with an error in a change of 4.1% among films, against a bar of 3.5% and 19% for predicting no change", "least_change_taken_as_resolved": "7%"}, "dielectric constant κ": {"bar": "missed, with an error in a change of 37% (45% among films), against a bar of 15% and 90% for predicting no change", "least_change_taken_as_resolved": "57%"}, "Tauc gap": {"bar": "missed, with an error in a change of 23%, against a bar of 9% and 39% for predicting no change", "least_change_taken_as_resolved": "26%"}, "mean bond length": {"bar": "missed, with an error in a change of 2.7% among films, against a bar of 2% and 22% for predicting no change", "least_change_taken_as_resolved": "4%"}, "mean coordination number": {"bar": "missed, with an error in a change of 13% (15% among films), against a bar of 10% and 69% for predicting no change", "least_change_taken_as_resolved": "17%"}}}, "atoms_in_the_cell": {"Mg": 19, "O": 61, "Si": 21}, "density_g_per_cm3": 2.735, "youngs_modulus_gpa": 97.845, "mean_coordination": 4.45, "mean_bond_length_angstrom": 1.842, "formation_energy_ev_per_atom": -2.976, "static_dielectric_constant": 6.453, "refractive_index": 1.58, "tauc_gap_ev": 5.807, "bulk_modulus_gpa": 76.674, "shear_modulus_gpa": 38.003, "electronic_dielectric_constant": 2.463, "hse06_gap_between_levels_at_gamma_ev": 5.651, "failures": [], "structure_from_the_learned_potential": {"cubic_cell_side_angstrom": 10.746, "positions_angstrom": {"Mg": [[1.305, 5.715, 10.366], [1.943, 8.964, 3.231], [5.729, 2.405, 6.435], [7.667, 2.375, 9.491], [2.115, 7.524, 8.185], [10.729, 9.246, 6.165], [5.712, 5.099, 2.151], [3.214, 1.114, 4.282], [1.279, 4.051, 2.93], [8.634, 5.057, 3.52], [10.418, 7.428, 1.274], [9.606, 0.34, 8.382], [3.987, 1.818, 9.482], [7.01, 6.511, 9.813], [0.276, 6.001, 6.625], [1.122, 0.955, 0.807], [7.307, 7.699, 3.852], [6.892, 10.487, 4.598], [7.881, 5.179, 7.594]], "O": [[5.643, 5.62, 8.796], [2.624, 2.73, 3.424], [4.029, 9.891, 6.267], [2.232, 6.239, 6.562], [1.885, 9.96, 1.363], [10.13, 5.701, 0.419], [0.172, 6.96, 8.451], [7.791, 10.287, 0.802], [6.034, 7.101, 2.389], [10.355, 0.465, 6.575], [5.516, 4.462, 3.982], [4.488, 2.478, 4.965], [2.81, 1.948, 0.398], [4.375, 3.653, 2.063], [9.156, 6.934, 3.005], [9.697, 4.641, 6.999], [3.079, 0.706, 8.267], [5.763, 1.887, 8.449], [1.739, 9.254, 7.273], [3.472, 9.181, 9.981], [5.811, 8.831, 4.665], [4.918, 5.974, 0.476], [0.089, 4.158, 9.326], [8.42, 9.276, 4.219], [5.567, 9.871, 8.534], [7.399, 5.975, 4.838], [7.495, 4.638, 1.761], [9.241, 0.639, 3.22], [0.379, 2.218, 2.143], [3.076, 5.012, 4.281], [6.619, 4.126, 6.455], [1.388, 7.698, 0.066], [2.984, 6.081, 9.313], [5.826, 8.275, 10.691], [6.274, 0.425, 2.859], [8.235, 6.978, 8.417], [9.897, 9.327, 1.839], [8.769, 3.024, 3.066], [8.092, 4.623, 9.569], [4.084, 3.816, 10.169], [9.622, 9.171, 7.829], [9.319, 8.382, 10.34], [0.35, 9.747, 4.168], [10.542, 7.348, 5.352], [3.504, 10.045, 3.771], [3.31, 7.728, 4.688], [2.039, 4.499, 1.084], [7.751, 0.416, 8.949], [0.955, 7.306, 2.849], [5.329, 0.146, 0.252], [0.038, 2.287, 4.716], [2.059, 0.818, 5.862], [3.636, 8.086, 1.541], [6.613, 0.591, 6.405], [4.852, 6.046, 5.923], [9.232, 3.12, 0.432], [10.242, 0.194, 10.437], [9.247, 2.37, 8.333], [7.034, 2.07, 0.911], [10.646, 5.091, 3.92], [0.843, 2.787, 7.138]], "Si": [[10.573, 6.738, 3.852], [3.319, 6.227, 5.383], [4.371, 5.39, 9.698], [9.561, 7.86, 8.71], [6.462, 0.409, 8.012], [10.318, 3.457, 7.896], [3.227, 3.434, 0.868], [5.071, 7.463, 1.191], [5.055, 9.597, 10.021], [10.076, 1.996, 3.298], [2.733, 10.51, 7.051], [6.582, 0.49, 1.332], [6.096, 5.174, 5.341], [9.685, 9.835, 3.417], [0.604, 1.574, 6.066], [4.254, 9.095, 4.847], [9.542, 4.494, 10.323], [2.492, 8.758, 0.514], [8.073, 3.17, 1.57], [3.981, 3.6, 3.834], [9.291, 9.854, 0.385]]}}, "structure_relaxed_by_dft": {"cubic_cell_side_angstrom": 10.717, "positions_angstrom": {"Mg": [[1.296, 5.708, 10.33], [1.947, 8.942, 3.218], [5.714, 2.386, 6.426], [7.644, 2.362, 9.465], [2.097, 7.503, 8.157], [10.687, 9.227, 6.142], [5.69, 5.092, 2.145], [3.222, 1.104, 4.248], [1.29, 4.069, 2.921], [8.606, 5.054, 3.502], [10.392, 7.406, 1.276], [9.594, 0.334, 8.364], [3.975, 1.827, 9.452], [7.013, 6.485, 9.814], [0.269, 5.985, 6.614], [1.111, 0.968, 0.794], [7.304, 7.687, 3.853], [6.874, 10.461, 4.595], [7.844, 5.172, 7.578]], "O": [[5.646, 5.62, 8.777], [2.617, 2.718, 3.396], [4.024, 9.861, 6.245], [2.219, 6.205, 6.542], [1.864, 9.946, 1.364], [10.102, 5.676, 0.435], [0.171, 6.927, 8.441], [7.755, 10.255, 0.81], [6.02, 7.085, 2.395], [10.328, 0.47, 6.552], [5.514, 4.446, 3.968], [4.483, 2.46, 4.949], [2.797, 1.945, 0.382], [4.374, 3.637, 2.051], [9.129, 6.923, 3.001], [9.661, 4.629, 6.985], [3.071, 0.699, 8.247], [5.752, 1.868, 8.435], [1.728, 9.222, 7.241], [3.451, 9.153, 9.948], [5.811, 8.799, 4.657], [4.886, 5.961, 0.486], [0.1, 4.135, 9.306], [8.413, 9.266, 4.23], [5.558, 9.823, 8.505], [7.388, 5.966, 4.843], [7.473, 4.645, 1.738], [9.228, 0.648, 3.176], [0.379, 2.255, 2.12], [3.07, 4.998, 4.252], [6.603, 4.101, 6.445], [1.365, 7.679, 0.067], [2.975, 6.079, 9.284], [5.808, 8.251, 10.669], [6.243, 0.434, 2.866], [8.205, 6.956, 8.391], [9.862, 9.29, 1.838], [8.725, 3.025, 3.064], [8.074, 4.598, 9.545], [4.08, 3.809, 10.134], [9.603, 9.147, 7.811], [9.278, 8.348, 10.317], [0.366, 9.734, 4.156], [10.51, 7.337, 5.348], [3.511, 10.01, 3.743], [3.304, 7.7, 4.671], [2.045, 4.509, 1.078], [7.74, 0.398, 8.942], [0.964, 7.282, 2.846], [5.3, 0.143, 0.252], [0.035, 2.289, 4.696], [2.063, 0.815, 5.832], [3.61, 8.068, 1.542], [6.611, 0.584, 6.389], [4.837, 6.019, 5.915], [9.2, 3.09, 0.435], [10.215, 0.189, 10.409], [9.23, 2.35, 8.316], [6.992, 2.066, 0.903], [10.613, 5.074, 3.92], [0.856, 2.79, 7.111]], "Si": [[10.548, 6.721, 3.85], [3.307, 6.201, 5.366], [4.363, 5.386, 9.67], [9.531, 7.833, 8.689], [6.457, 0.39, 7.995], [10.293, 3.444, 7.872], [3.219, 3.428, 0.86], [5.048, 7.449, 1.202], [5.035, 9.563, 9.99], [10.048, 2.012, 3.276], [2.723, 10.479, 7.025], [6.545, 0.49, 1.333], [6.085, 5.153, 5.332], [9.669, 9.819, 3.407], [0.612, 1.575, 6.038], [4.253, 9.063, 4.827], [9.522, 4.467, 10.305], [2.469, 8.742, 0.509], [8.032, 3.164, 1.564], [3.979, 3.582, 3.815], [9.254, 9.823, 0.386]]}}, "run_times": ["melt and quench on the learned potential PET-MAD-S 1.6 (with VASP's single points, to correct its pressure), 6 runs (98 to 101 atoms): 5,096 to 6,562 s each on 4 vCPUs (AMD EPYC).", "r²SCAN+rVV10 relaxation in VASP, 6 runs (98 to 101 atoms): 242 to 387 s each on 16 vCPUs (AMD EPYC, Intel Xeon).", "r²SCAN response to a field in VASP, 4 runs (98 to 101 atoms): 448 to 1,025 s each on 16 vCPUs (AMD EPYC, Intel Xeon).", "r²SCAN+rVV10 force constants in VASP, 4 runs (98 to 101 atoms): 488 to 610 s each on 16 vCPUs (AMD EPYC).", "r²SCAN+rVV10 elastic constants in VASP, 6 runs (98 to 101 atoms): 604 to 2,092 s each on 16 vCPUs (AMD EPYC, Intel Xeon).", "HSE06 levels in VASP, 4 runs (98 to 101 atoms): 79 to 141 s each on 16 vCPUs (AMD EPYC, Intel Xeon).", "r²SCAN optical spectrum in VASP, 4 runs (98 to 101 atoms): 276 to 637 s each on 16 vCPUs (AMD EPYC, Intel Xeon).", "r²SCAN response to a field in VASP (again, by damped steps, as the Born charges had missed their sum rule) (101 atoms): 1,503 s on 16 vCPUs (AMD EPYC)."]}